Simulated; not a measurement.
{"formula": "Tl4Ba3O9", "space_group": "R3", "property": "band gap", "method": {"name": "HSE06, without phonons or spin–orbit coupling, but for the values that name the coupling", "program": "dft", "known_error": "In our tests on 27 semiconductors to which it gave under 1 eV, HSE06 missed the measured gap by 0.2 eV on average."}, "notes": ["The change that spin–orbit coupling makes to the gap is from HSE06 made self-consistent with it.", "Coordinates of k are in the reciprocal axes of the conventional cell."], "values": {"band_gap_eV": 0.95, "gap_type": "indirect", "valence_top_at": "zone-boundary point k = (0, 0.5, 1)", "conduction_bottom_at": "Γ", "least_direct_gap_eV": 0.98, "least_direct_gap_at": "Γ", "band_gap_with_spin_orbit_eV": 0.93, "gap_type_with_spin_orbit": "direct, or nearly so", "least_direct_gap_with_spin_orbit_eV": 0.93}, "structure": {"cell": {"a": 6.081, "c": 25.462}, "sites": [["Tl", "3a", 0, 0, 0], ["Tl", "3a", 0, 0, 0.1227], ["Tl", "3a", 0, 0, 0.4409], ["Tl", "3a", 0, 0, 0.5644], ["Ba", "3a", 0, 0, 0.2723], ["Ba", "3a", 0, 0, 0.698], ["Ba", "3a", 0, 0, 0.8637], ["O", "9b", 0.0168, 0.5819, 0.7268], ["O", "9b", 0.0977, 0.3361, 0.6148], ["O", "9b", 0.1104, 0.7665, 0.1735]], "relaxed_in": "r²SCAN", "starting_structure": "a calculated one from the Alexandria database"}, "ground_state": {"method": "r²SCAN", "program": "dft", "energy_above_hull_meV_per_atom": 57, "band_gap_eV": 0.41, "band_gap_with_spin_orbit_eV": 0.4, "magnetic_order": "none"}, "notes_on_the_results": {"notes": ["The coupling changes the ground state's gap by at most a third, and on average narrows its direct gaps by under a third of the least one, so the bands are taken not to be inverted by it."]}, "run_times": {"this_property": ["HSE06 single point with band energies, 2 runs (16 atoms, bands at 3 k-points): 46 s (49 k-points) and 88 s (81 k-points) on 16 vCPUs (Intel Xeon).", "HSE06+SOC single point with band energies (16 atoms, 49 k-points, bands at 1 k-point): 3.5 min on 32 vCPUs (Intel Xeon).", "Together these used 2.4 vCPU-hours."]}}